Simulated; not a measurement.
{"formula": "ZnMoTeO6", "space_group": "P2_12_12", "property": "phonon spectrum", "method": {"name": "harmonic phonons by finite displacements in r²SCAN+rVV10", "program": "The DFT code for the forces and phonopy 4.13 for the interpolation, with our own scripts for the force constants and sums", "known_error": "In our tests of r²SCAN on insulators without moments, the highest optical frequency at Γ, without any longitudinal shift, was typically 1.3% from the measured one (91 crystals) and the entropy at 298 K 1.2% (62), with nine in ten within about 6 and 4%, but one soft polar mode was 30% too low."}, "notes": ["The force constants are from frozen waves at 10 distinct wavevectors, on a superlattice that is at least 14 Å across.", "The LO–TO splitting is from Born charges and ε∞ found by perturbation theory with r²SCAN.", "The optical frequencies at Γ are without the shift of the longitudinal modes.", "The sums over the modes are given whether or not the crystal survives to each temperature, and leave out anharmonicity and thermal expansion.", "An instability between the calculated wavevectors could be missed, as could a weak one to a uniform strain.", "The Debye temperature is that of a Debye spectrum with the same mean frequency, and can lie far from the usual one, which rests on the sound waves.", "Wavevectors q are in the reciprocal axes of the conventional cell.", "The values leave out spin–orbit coupling.", "The remaining notes are on the crystal's structure and ground state.", "In a wide-gap oxide of Ti, V, Nb, Ta, Mo or W, the gap in r²SCAN+rVV10 is typically 0 to 15% below the measured edge of absorption, by our tests."], "caution": "Some of these results are doubtful; see the notes after them.", "structure": {"cell": {"a": 5.019, "b": 5.241, "c": 8.812}, "sites": [["Zn", "2a", 0, 0, 0.0237], ["Mo", "2b", 0, 0.5, 0.6892], ["Te", "2b", 0, 0.5, 0.2478], ["O", "4c", 0.1523, 0.2845, 0.5721], ["O", "4c", 0.2238, 0.6745, 0.1072], ["O", "4c", 0.2367, 0.1772, 0.2068]], "relaxed_in": "r²SCAN+rVV10", "starting_structure": "a measured one from the Crystallography Open Database"}, "values": {"has_imaginary_modes": false, "highest_frequency_cm-1": 982, "optical_frequencies_at_gamma_cm-1": [61, 68, 88, 101, 109, 120, 122, 127, 131, 134, 141, 149, 152, 168, 168, 174, 189, 192, 231, 234, 237, 247, 255, 282, 295, 301, 304, 322, 328, 350, 350, 370, 375, 386, 397, 402, 432, 477, 509, 612, 633, 657, 660, 683, 714, 781, 787, 904, 914, 968, 975], "highest_longitudinal_frequency_at_gamma_cm-1": 982, "frequencies_at_zone_boundary_cm-1": {"q = (0, 0, 1/2)": [29, 33, 45, 47, 55, 87, 100, 104, 117, 122, 127, 140, 142, 142, 143, 157, 157, 171, 179, 182, 203, 234, 236, 237, 247, 253, 287, 301, 303, 312, 323, 334, 337, 362, 377, 378, 385, 395, 404, 431, 478, 508, 612, 634, 660, 683, 715, 719, 790, 792, 904, 914, 975, 982], "q = (0, 1/2, 0)": [61, 61, 81, 81, 91, 91, 112, 112, 123, 123, 135, 135, 156, 156, 171, 171, 185, 185, 196, 196, 199, 199, 223, 223, 265, 265, 291, 291, 321, 321, 340, 340, 348, 348, 359, 359, 409, 409, 443, 443, 478, 478, 630, 630, 688, 688, 730, 730, 770, 770, 944, 944, 968, 968], "q = (0, 1/2, 1/2)": [68, 68, 85, 85, 91, 91, 108, 108, 121, 121, 131, 131, 155, 155, 173, 173, 184, 184, 196, 196, 207, 207, 221, 221, 262, 262, 292, 292, 321, 321, 340, 340, 349, 349, 357, 357, 411, 411, 445, 445, 474, 474, 629, 629, 689, 689, 733, 733, 767, 767, 941, 941, 969, 969], "q = (1/2, 0, 0)": [69, 69, 76, 76, 100, 100, 111, 111, 126, 126, 134, 134, 148, 148, 161, 161, 179, 179, 192, 192, 215, 215, 230, 230, 252, 252, 303, 303, 314, 314, 325, 325, 352, 352, 363, 363, 381, 381, 438, 438, 482, 482, 635, 635, 689, 689, 731, 731, 786, 786, 932, 932, 968, 968], "q = (1/2, 1/2, 1/2)": [70, 70, 90, 90, 94, 94, 103, 103, 119, 119, 131, 131, 138, 138, 163, 163, 172, 172, 192, 192, 216, 216, 220, 220, 271, 271, 289, 289, 325, 325, 332, 332, 363, 363, 368, 368, 413, 413, 427, 427, 446, 446, 633, 633, 669, 669, 701, 701, 803, 803, 921, 921, 968, 968], "q = (1/2, 1/2, 0)": [70, 70, 91, 91, 96, 96, 107, 107, 120, 120, 136, 136, 137, 137, 161, 161, 166, 166, 192, 192, 214, 214, 221, 221, 271, 271, 288, 288, 325, 325, 335, 335, 362, 362, 367, 367, 415, 415, 427, 427, 450, 450, 633, 633, 666, 666, 701, 701, 805, 805, 921, 921, 968, 968], "q = (1/2, 0, 1/2)": [72, 72, 81, 81, 99, 99, 108, 108, 126, 126, 133, 133, 144, 144, 171, 171, 177, 177, 189, 189, 211, 211, 232, 232, 251, 251, 307, 307, 314, 314, 324, 324, 352, 352, 360, 360, 382, 382, 434, 434, 483, 483, 635, 635, 693, 693, 732, 732, 783, 783, 930, 930, 969, 969]}, "dispersion_cm-1": {"(ζ, 0, 0)": {"ζ = 0": [0, 0, 0, 61, 68, 88, 105, 109, 120, 125, 127, 131, 134, 141, 149, 152, 168, 168, 178, 189, 192, 231, 237, 238, 255, 282, 295, 298, 301, 304, 322, 328, 350, 370, 375, 381, 386, 397, 402, 463, 477, 509, 612, 634, 657, 683, 714, 776, 781, 787, 904, 944, 968, 975], "ζ = 1/4*": [27, 40, 65, 88, 95, 97, 100, 101, 121, 122, 129, 139, 142, 144, 155, 157, 163, 172, 182, 193, 201, 222, 235, 245, 258, 274, 291, 296, 306, 310, 319, 338, 348, 359, 374, 378, 379, 387, 413, 455, 476, 499, 625, 635, 662, 699, 708, 759, 782, 787, 914, 941, 967, 972], "ζ = 1/2": [69, 69, 76, 76, 100, 100, 111, 111, 126, 126, 134, 134, 148, 148, 161, 161, 179, 179, 192, 192, 215, 215, 230, 230, 252, 252, 303, 303, 314, 314, 325, 325, 352, 352, 363, 363, 381, 381, 438, 438, 482, 482, 635, 635, 689, 689, 731, 731, 786, 786, 932, 932, 968, 968]}, "(0, ζ, 0)": {"ζ = 0": [0, 0, 0, 61, 68, 88, 101, 109, 120, 122, 131, 134, 135, 146, 149, 152, 168, 168, 174, 189, 192, 231, 234, 243, 247, 282, 295, 301, 304, 310, 328, 330, 350, 370, 373, 375, 386, 397, 432, 477, 478, 509, 619, 633, 657, 660, 714, 749, 781, 787, 914, 952, 968, 975], "ζ = 1/4*": [28, 45, 69, 80, 84, 93, 102, 110, 120, 128, 128, 132, 143, 154, 157, 162, 172, 180, 188, 191, 193, 218, 232, 237, 264, 271, 278, 303, 316, 319, 329, 329, 347, 361, 365, 381, 395, 402, 438, 457, 481, 494, 623, 631, 665, 687, 706, 747, 778, 779, 927, 950, 967, 973], "ζ = 1/2": [61, 61, 81, 81, 91, 91, 112, 112, 123, 123, 135, 135, 156, 156, 171, 171, 185, 185, 196, 196, 199, 199, 223, 223, 265, 265, 291, 291, 321, 321, 340, 340, 348, 348, 359, 359, 409, 409, 443, 443, 478, 478, 630, 630, 688, 688, 730, 730, 770, 770, 944, 944, 968, 968]}, "(0, 0, ζ)": {"ζ = 0": [0, 0, 0, 61, 68, 88, 101, 109, 120, 122, 127, 131, 140, 141, 149, 152, 168, 168, 174, 192, 193, 234, 237, 238, 247, 255, 282, 301, 304, 309, 322, 345, 350, 350, 370, 375, 389, 398, 402, 432, 477, 510, 612, 633, 660, 683, 714, 720, 787, 795, 904, 914, 975, 982], "ζ = 1/4*": [18, 19, 36, 54, 60, 88, 100, 109, 115, 122, 129, 134, 139, 145, 151, 153, 160, 169, 175, 189, 199, 235, 236, 237, 248, 254, 285, 302, 303, 310, 323, 340, 341, 358, 374, 376, 387, 396, 403, 432, 478, 509, 612, 634, 660, 683, 714, 719, 788, 794, 904, 914, 975, 982], "ζ = 1/2": [29, 33, 45, 47, 55, 87, 100, 104, 117, 122, 127, 140, 142, 142, 143, 157, 157, 171, 179, 182, 203, 234, 236, 237, 247, 253, 287, 301, 303, 312, 323, 334, 337, 362, 377, 378, 385, 395, 404, 431, 478, 508, 612, 634, 660, 683, 715, 719, 790, 792, 904, 914, 975, 982]}}, "density_of_states": {"bin_width_cm-1": 50, "percent_of_modes": [1, 9, 15, 12, 7, 7, 10, 8, 5, 3, 0, 0, 4, 4, 3, 3, 1, 0, 4, 4]}, "mean_frequency_cm-1": 358, "mean_frequency_by_element_cm-1": {"Zn": 161, "Mo": 283, "Te": 183, "O": 432}, "debye_temperature_of_the_mean_frequency_K": 686, "widest_gap_cm-1": 102, "branch_groups": [{"branches": 42, "range_cm-1": [0, 510], "kinetic_energy_percent": {"O": 61, "Zn": 14, "Te": 14, "Mo": 12}}, {"branches": 2, "range_cm-1": [612, 636], "kinetic_energy_percent": {"O": 87}}, {"branches": 6, "range_cm-1": [656, 806], "kinetic_energy_percent": {"O": 90}}, {"branches": 2, "range_cm-1": [903, 952], "kinetic_energy_percent": {"O": 81, "Mo": 18}}, {"branches": 2, "range_cm-1": [966, 982], "kinetic_energy_percent": {"O": 91}}], "zero_point_energy_meV_per_atom": 66.5, "vibrational_free_energy_meV_per_atom": {"50 K": 66, "100 K": 64, "200 K": 53, "298 K": 34, "600 K": -60, "1000 K": -239}, "vibrational_entropy_J_per_K_mol_atoms": {"50 K": 1.9, "100 K": 6.3, "200 K": 15.0, "298 K": 22.0, "600 K": 36.8, "1000 K": 48.9}, "isochoric_heat_capacity_J_per_K_mol_atoms": {"50 K": 3.9, "100 K": 9.3, "200 K": 15.7, "298 K": 19.0, "600 K": 22.9, "1000 K": 24.1}, "isochoric_specific_heat_at_298_K_J_per_g_K": 0.445, "mean_on_site_force_constant_N_per_m": {"Zn": 121, "Mo": 895, "Te": 400, "O": 238}, "rms_displacement_along_one_axis_at_298_K_Å": null, "rms_displacement_along_one_axis_at_0_K_Å": null, "rms_displacement_by_axis_at_298_K_Å": null}, "ground_state": {"method": "r²SCAN+rVV10", "program": "dft", "energy_above_hull_meV_per_atom": 13, "magnetic_order": "none"}, "notes_on_the_results": {"notes": ["No mode is imaginary at the wavevectors that were calculated. Between them the interpolation dips to 9i cm⁻¹ in a few modes, which is probably its own error. Calculated directly at q = (1/8, 0, 0), where it gave 8i, the lowest mode is 17 cm⁻¹.", "The zone's boundary is listed only where a wave doubles the cell. The softest mode there has 38% of its kinetic energy on Te, 23% on Zn, 22% on O and 18% on Mo, and moves the atoms mostly along b.", "The displacements are unsettled and may be far off, and the sums at 50 to 200 K are less sure than the rest, since they rest on the longest waves, which the interpolation makes too soft.", "The dispersion's lines are in the reciprocal axes of the conventional cell, and run from Γ up to the wave that doubles the primitive cell. A point with * is interpolated, which is least sure for the lowest branches, and can make a real mode imaginary. At ζ = 0 the longitudinal modes have their shift for that direction. Here the interpolation may well make the lowest modes too soft."]}, "run_times": {"this_property": ["r²SCAN+rVV10 single point (18 atoms, 64 k-points): 25 s on 4 vCPUs (AMD EPYC).", "r²SCAN+rVV10 single point, 129 runs: from 8 s (18 atoms, 64 k-points) to 32 s (36 atoms, 32 k-points) on 16 vCPUs (AMD EPYC), summing to 42 min.", "r²SCAN+rVV10 single point, 68 runs: from 21 s (72 atoms, 16 k-points) to 3.9 min (144 atoms, 15 k-points) on 16 vCPUs, summing to 78 min.", "r²SCAN+rVV10 single point (18 atoms, 120 k-points): 55 s on 4 vCPUs (Intel Xeon).", "r²SCAN DFPT permittivity and Born charges with their ground state (18 atoms, 48 k-points, further k-points of its own for the field's response): 14 s on 16 vCPUs (AMD EPYC).", "phonopy, phonon spectrum and thermal properties from given force constants (18 atoms): 4 s on 4 vCPUs (AMD EPYC).", "phonopy, phonon density of states from given force constants (18 atoms): 2 s on 4 vCPUs (AMD EPYC).", "phonopy, phonon dispersion from given force constants (18 atoms): 2 s on 4 vCPUs (AMD EPYC).", "Together these used 32 vCPU-hours."]}}